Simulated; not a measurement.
{"material": "amorphous Zr₇₈Al₁₃Ta₉", "family": "amorphous metals", "design": {"base": "Zr", "second": "Al", "second_percent": 13, "third": "Ta", "third_percent": 9, "fourth": null, "fourth_percent": 0}, "nominal_atomic_percent": {"Al": 13.0, "Ta": 9.0, "Zr": 78.0}, "method": "One cell of this glass, which learned potentials quenched from the melt and DFT then relaxed. One cell's values scatter about the glass's. So fast a quench leaves more disorder than a real glass has, and the composition may really crystallise or unmix. VASP then calculated the cells in r²SCAN at one k-point, without spin. A cell counts as relaxed if no force is over 0.15 eV/Å. For the moduli, our DFT code relaxed the atoms of this cell further, to a tolerance of 0.01 eV/Å, in r²SCAN at one k-point, at VASP's volume and with spin treated as in VASP. Atoms moved by up to 0.76 Å, so the moduli are of a slightly different structure from the other values'. Our DFT code then relaxed the atoms again under each of six strains, at ±1%. A cell gives no moduli if an atom then moves by over 0.15 Å. One k-point is coarse for a metal, so a finer mesh could move the moduli either way. The moduli are Voigt's averages, an upper bound. Neighbours are counted within the mean of their solid-angle shells, and their means are over the atoms. The mean bond length averages each kind of bond's median. The formation energy is from the elements' crystals and molecules, whose runs had their own cutoff and k-meshes, with no correction.", "check_against_measurements": {"summary": "Against measurements on amorphous metals, this method's mean error, and its root-mean-square error in a change, were: density 3% high and 9% (31 cases); Young's modulus 9% low and 17% (58 cases, and 2 with no value). Over amorphous materials of all sorts, they were 1% high and 2% for 50 bond lengths, and 1% high and 13% for 53 coordination numbers. No formation energy or thermal conductivity was compared. Magnetisations were compared almost only for alloys rich in Fe, Co and Ni. The spins start parallel, so a dilute alloy can keep a moment here and really be no ferromagnet, as Co₄₅Y₅₅ did, with 0.12 T. Moduli for which DFT relaxed the atoms under strain, as here, weren't compared with measurements. In those that were, a learned potential proposed how the atoms shift, which relaxes them less fully, and so gives stiffer values. So this record's method is probably further below measured moduli, on average, than that comparison shows.", "properties": {"density": {"bar": "missed, with an error in a change of 9%, against a bar of 5.5% and 80% for predicting no change", "least_change_taken_as_resolved": "10%"}, "Young's modulus": {"bar": "unchecked", "least_change_taken_as_resolved": "22%"}}}, "atoms_in_the_cell": {"Al": 13, "Ta": 9, "Zr": 78}, "density_g_per_cm3": 6.88, "youngs_modulus_gpa": 64.851, "mean_coordination": 12.24, "mean_bond_length_angstrom": 3.14, "formation_energy_ev_per_atom": -0.0, "bulk_modulus_gpa": 97.199, "shear_modulus_gpa": 23.348, "failures": [], "structure_from_the_learned_potential": {"cubic_cell_side_angstrom": 13.005, "positions_angstrom": {"Al": [[10.418, 4.386, 5.119], [3.616, 6.866, 10.654], [10.753, 2.099, 10.454], [5.633, 4.971, 11.057], [7.393, 6.353, 9.835], [2.984, 3.251, 7.749], [9.475, 12.882, 5.105], [2.45, 8.138, 4.504], [12.997, 10.134, 8.606], [9.32, 0.748, 0.68], [3.9, 11.745, 0.539], [4.6, 9.841, 4.969], [3.736, 8.206, 7.014]], "Ta": [[10.212, 3.267, 7.864], [7.663, 4.532, 4.13], [0.854, 7.854, 6.941], [12.047, 9.853, 11.498], [5.399, 11.612, 2.885], [4.9, 2.726, 9.772], [9.106, 10.497, 6.6], [4.993, 4.031, 3.256], [12.882, 10.563, 1.053]], "Zr": [[9.959, 5.009, 9.979], [8.28, 2.328, 6.114], [11.825, 11.723, 6.333], [8.534, 7.897, 1.24], [0.084, 5.384, 1.189], [9.366, 0.374, 8.192], [4.878, 5.696, 8.302], [2.879, 0.534, 9.309], [11.558, 1.679, 5.881], [5.621, 8.554, 9.46], [11.007, 6.967, 12.442], [10.052, 5.214, 2.218], [10.005, 10.251, 3.854], [8.303, 5.318, 12.468], [11.654, 12.691, 12.229], [2.457, 9.213, 9.399], [1.819, 10.58, 6.364], [6.352, 0.362, 0.236], [0.83, 0.056, 4.211], [1.503, 11.518, 11.54], [2.783, 4.016, 10.84], [6.798, 11.853, 5.713], [3.803, 12.685, 5.117], [6.219, 1.461, 4.064], [2.849, 5.592, 5.992], [3.543, 1.157, 12.061], [9.144, 7.197, 4.617], [6.819, 8.623, 6.606], [5.974, 7.52, 12.337], [7.611, 2.972, 1.614], [7.42, 10.789, 8.868], [0.527, 1.791, 11.571], [0.018, 9.835, 4.011], [4.694, 11.156, 10.837], [7.096, 9.344, 3.561], [12.696, 6.517, 4.346], [6.405, 5.995, 1.916], [3.301, 9.12, 12.545], [5.437, 6.706, 4.803], [0.979, 7.532, 11.76], [5.065, 3.435, 0.269], [5.526, 3.824, 6.158], [12.049, 7.611, 9.587], [0.403, 3.99, 5.982], [2.837, 2.587, 4.692], [0.055, 2.969, 8.744], [11.326, 12.763, 2.626], [5.244, 1.146, 7.3], [11.03, 3.026, 0.282], [12.723, 2.977, 3.081], [8.071, 12.273, 2.687], [2.068, 3.201, 0.934], [2.453, 5.399, 3.154], [9.136, 7.998, 8.398], [12.467, 12.928, 9.191], [1.406, 0.782, 6.873], [3.363, 6.08, 0.388], [6.39, 0.46, 9.932], [4.546, 8.497, 2.161], [3.929, 1.152, 2.213], [10.373, 10.673, 9.253], [11.577, 5.852, 7.365], [8.697, 8.764, 11.247], [1.613, 5.93, 8.763], [12.772, 4.756, 11.157], [11.303, 8.75, 6.398], [6.607, 10.335, 0.273], [8.124, 5.495, 6.963], [9.734, 2.202, 3.262], [8.74, 12.305, 11.286], [1.349, 8.062, 1.767], [9.851, 10.608, 0.616], [11.332, 8.124, 2.169], [4.5, 11.037, 7.799], [2.548, 10.761, 2.851], [1.143, 0.262, 1.19], [7.969, 2.432, 11.656], [7.407, 3.452, 8.953]]}}, "structure_relaxed_by_dft": {"cubic_cell_side_angstrom": 12.996, "positions_angstrom": {"Al": [[10.347, 4.506, 5.185], [3.595, 6.866, 10.722], [10.659, 2.14, 10.427], [5.647, 4.972, 11.118], [7.418, 6.275, 9.839], [3.039, 3.211, 7.795], [9.444, 12.89, 5.117], [2.464, 8.105, 4.515], [0.047, 10.309, 8.62], [9.275, 0.767, 0.677], [3.908, 11.796, 0.48], [4.62, 9.819, 4.938], [3.728, 8.12, 7.045]], "Ta": [[10.295, 3.259, 7.834], [7.672, 4.553, 4.171], [0.845, 8.035, 6.963], [11.936, 9.98, 11.385], [5.372, 11.639, 2.82], [4.984, 2.721, 9.788], [9.044, 10.437, 6.475], [4.948, 4.132, 3.287], [12.892, 10.46, 0.928]], "Zr": [[9.991, 5.026, 9.915], [8.285, 2.386, 6.038], [11.784, 11.678, 6.306], [8.538, 7.912, 1.223], [0.018, 5.374, 1.284], [9.239, 0.389, 8.15], [4.828, 5.645, 8.347], [2.986, 0.5, 9.345], [11.604, 1.645, 5.857], [5.652, 8.495, 9.512], [11.064, 7.079, 12.468], [10.053, 5.23, 2.274], [10.096, 10.306, 3.768], [8.417, 5.309, 12.464], [11.634, 12.788, 12.182], [2.449, 9.183, 9.424], [1.881, 10.562, 6.296], [6.34, 0.384, 0.344], [0.846, 12.961, 4.266], [1.514, 11.497, 11.532], [2.819, 4.014, 10.829], [6.754, 11.86, 5.662], [3.824, 12.673, 5.125], [6.131, 1.531, 4.032], [2.702, 5.565, 6.02], [3.527, 1.214, 12.05], [8.987, 7.262, 4.627], [6.759, 8.555, 6.623], [5.989, 7.491, 12.404], [7.686, 3.019, 1.676], [7.376, 10.776, 8.837], [0.467, 1.813, 11.581], [0.083, 9.854, 3.941], [4.69, 11.05, 10.814], [7.103, 9.424, 3.462], [12.688, 6.59, 4.351], [6.528, 5.899, 1.891], [3.346, 9.113, 12.617], [5.438, 6.688, 4.922], [0.961, 7.63, 11.795], [5.087, 3.445, 0.36], [5.532, 3.841, 6.14], [12.041, 7.673, 9.59], [0.26, 3.971, 5.673], [2.831, 2.498, 4.802], [0.164, 3.077, 8.659], [11.3, 12.871, 2.623], [5.315, 1.135, 7.314], [10.993, 3.027, 0.288], [12.837, 2.734, 2.911], [8.076, 12.193, 2.683], [2.043, 3.216, 0.832], [2.393, 5.312, 3.198], [9.081, 7.983, 8.391], [12.286, 0.031, 9.164], [1.364, 0.622, 6.985], [3.368, 6.028, 0.447], [6.295, 0.392, 10.05], [4.561, 8.249, 2.238], [3.834, 1.174, 2.199], [10.314, 10.673, 9.106], [11.67, 5.833, 7.408], [8.68, 8.815, 11.248], [1.61, 6.002, 8.781], [12.848, 4.839, 11.128], [11.19, 8.673, 6.313], [6.64, 10.348, 0.184], [8.125, 5.496, 7.024], [9.796, 2.228, 3.313], [8.742, 12.3, 11.233], [1.377, 7.969, 1.787], [9.827, 10.61, 0.557], [11.341, 8.111, 2.233], [4.523, 10.943, 7.786], [2.637, 10.641, 2.779], [1.115, 0.125, 1.201], [7.851, 2.442, 11.688], [7.49, 3.332, 8.9]]}}, "run_times": ["tight r²SCAN relaxation in our DFT code, 6 runs (100 atoms): 39 to 162 s each on 16 vCPUs (AMD EPYC, Intel Xeon).", "r²SCAN relaxations in our DFT code at a strain of each sign, 21 runs (100 atoms): 62 to 265 s each on 16 vCPUs (AMD EPYC, Intel Xeon)."]}